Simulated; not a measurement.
{"series": "Cu(hfac)2* → Cu(CF3C(O)CC(CF3)O)(hfac)* + H* (hfac is hexafluoroacetylacetonate, C5HO2F6), on the clean faces of conductors", "what_changes": "the face", "about": "These values are gathered from the members' own records, and the series may have further members that aren't given here. A pair of members is compared in the methods that have both. The methods disagree on it if two put it in opposite orders, each by more than any stated margin, and it's otherwise too close to tell if one is within that margin. Signs are counted likewise. A percentage is null where the mean size is within the margin. Agreement between methods doesn't show that they're right.", "quantities": [{"quantity": "the reaction's energy, in eV", "methods_and_checks": ["Plane-wave PAW DFT. rev-vdW-DF2 made the structures and vibrations, from starts that learned potentials proposed, and r²SCAN+rVV10, optB88-vdW and RPBE are single points on those structures. optB88-vdW is close kin to rev-vdW-DF2, so their agreement shows little, and RPBE has no dispersion, so it binds large fragments too weakly. A star marks what is adsorbed. Each fragment is alone in its cell on a clean face, where a film that grows is crowded and rough. Energies are electronic, with no zero-point energy unless they say so. Against 9 binding energies of H, O and small molecules on Ru, Rh and Ir, derived from measurements, the mean absolute error was 0.33 eV (29% of the mean size) in rev-vdW-DF2, 0.49 (43%) in r²SCAN+rVV10, 0.33 (29%) in optB88-vdW and 0.29 (25%) in RPBE. In rev-vdW-DF2, all of them were too strong. RPBE's error is mostly that of NH₃ and two alkanes, which it binds too weakly or not at all. In rev-vdW-DF2, 7 differences between them of over 0.2 eV (0.61 on average) were 25% off, and 100% had the right sign. So rev-vdW-DF2 missed our pass mark (0.2 eV and 25%, with differences under 50% off and 85% right in sign). Trends between faces are barely tested. No measured case had a halogen, a precursor or a large ligand, or was on Mo or a compound. In all 26 whole reactions that were checked against tabulated enthalpies (of metal halides, carbonyls and RuO₄), all four methods put the way from the gaseous precursor to the film too far uphill, by a mean 1.6 to 1.9 eV a molecule (47% to 57% of the mean size). Their spread doesn't show this error, and how it's shared among the steps is unknown."], "members": [{"member": "Cu(111)", "rev-vdW-DF2": 0.36, "r²SCAN+rVV10": 0.08, "optB88-vdW": 0.46, "RPBE": 0.94}, {"member": "η₂-CuAl(001)", "rev-vdW-DF2": -0.17, "r²SCAN+rVV10": -0.08, "optB88-vdW": -0.26, "RPBE": 0.01}, {"member": "θ-CuAl₂(001)", "rev-vdW-DF2": 0.68, "r²SCAN+rVV10": 0.89, "optB88-vdW": 0.61, "RPBE": 0.88}, {"member": "θ-CuAl₂(101)", "note": "Cu(CF3C(O)CC(CF3)O)(hfac)* moves an atom of the slab by 0.88 Å, so it doesn't simply lie on the face as that was cut.", "rev-vdW-DF2": 0.58, "r²SCAN+rVV10": 0.65, "optB88-vdW": 0.53, "RPBE": 0.51}], "agreement": {"margin": 0.05, "all methods but RPBE": {"on_each_member's_sign": {"agree": 4, "disagree": 0}, "on_each_pair's_order": {"agree": 6, "disagree": 0}}, "all methods": {"on_each_member's_sign": {"agree": 3, "disagree": 0, "too_close_to_tell": 1}, "on_each_pair's_order": {"agree": 4, "disagree": 2}}, "r²SCAN+rVV10 against rev-vdW-DF2": {"on_each_member's_sign": {"agree": 4, "disagree": 0}, "on_each_pair's_order": {"agree": 6, "disagree": 0}, "mean_difference": 0.0225, "mean_absolute_difference_as_percent_of_the_mean_size": 36.3, "mean_absolute_difference_in_changes_between_members_as_percent_of_their_mean_size": 53.8}, "optB88-vdW against rev-vdW-DF2": {"on_each_member's_sign": {"agree": 4, "disagree": 0}, "on_each_pair's_order": {"agree": 6, "disagree": 0}, "mean_difference": -0.0275, "mean_absolute_difference_as_percent_of_the_mean_size": 17.3, "mean_absolute_difference_in_changes_between_members_as_percent_of_their_mean_size": 21.3}, "RPBE against rev-vdW-DF2": {"on_each_member's_sign": {"agree": 3, "disagree": 0, "too_close_to_tell": 1}, "on_each_pair's_order": {"agree": 4, "disagree": 2}, "mean_difference": 0.223, "mean_absolute_difference_as_percent_of_the_mean_size": 57.5, "mean_absolute_difference_in_changes_between_members_as_percent_of_their_mean_size": 71.1}}}, {"quantity": "the barrier, as the rise from the reactants to the highest of them, the top and the products, in eV", "methods_and_checks": ["Plane-wave PAW DFT. rev-vdW-DF2 made the structures and vibrations, from starts that learned potentials proposed, and r²SCAN+rVV10, optB88-vdW and RPBE are single points on those structures. optB88-vdW is close kin to rev-vdW-DF2, so their agreement shows little, and RPBE has no dispersion, so it binds large fragments too weakly. A star marks what is adsorbed. Each fragment is alone in its cell on a clean face, where a film that grows is crowded and rough. Energies are electronic, with no zero-point energy unless they say so. Against 15 barriers of small molecules on Ru, Rh, Ir and NiAl, derived from measurements (three are those of functionals that match molecular beams, one of them RPBE), the mean absolute error was 0.41 eV (46% of the mean size) in rev-vdW-DF2, 0.50 (55%) in r²SCAN+rVV10, 0.35 (39%) in optB88-vdW and 0.16 (18%) in RPBE. On average rev-vdW-DF2 put the 7 from the gas 0.56 eV (77%) too low, the 5 splittings on the surface 0.29 eV (31%) too low and the 3 recombinations 0.28 eV (22%) too high. In rev-vdW-DF2, 29 differences between them of over 0.2 eV (0.87 on average) were 58% off, and 86% had the right sign. So rev-vdW-DF2 missed our pass mark (0.2 eV and 25%, with differences under 50% off and 85% right in sign). RPBE met it. Trends between faces are barely tested. No measured case had a halogen, a precursor or a large ligand, or was on Mo or a silicide. In all 26 whole reactions that were checked against tabulated enthalpies (of metal halides, carbonyls and RuO₄), all four methods put the way from the gaseous precursor to the film too far uphill, by a mean 1.6 to 1.9 eV a molecule (47% to 57% of the mean size). Their spread doesn't show this error, and how it's shared among the steps is unknown."], "members": [{"member": "Cu(111)", "rev-vdW-DF2": 1.22, "r²SCAN+rVV10": 1.09, "optB88-vdW": 1.32, "RPBE": 1.64}, {"member": "η₂-CuAl(001)", "note": "On the lowest proposed path DFT couldn't converge this step's saddle, so the barrier is only an estimate, which may be too high or too low. Further bonds part past its top. On PET-MAD the molecule broke as it landed in 43 of 112 tries, so it probably also has a faster way to split than this one.", "r²SCAN+rVV10": 1.22, "optB88-vdW": 1.12, "RPBE": 1.41}, {"member": "θ-CuAl₂(001)", "note": "The top moves an atom of the slab by 0.8 Å, so it doesn't simply lie on the face as that was cut. On PET-MAD the molecule broke as it landed in 41 of 112 tries, so it probably also has a faster way to split than this one.", "rev-vdW-DF2": 2.24, "r²SCAN+rVV10": 2.59, "optB88-vdW": 2.13, "RPBE": 2.33}, {"member": "θ-CuAl₂(101)", "note": "Cu(CF3C(O)CC(CF3)O)(hfac)* moves an atom of the slab by 0.88 Å, so it doesn't simply lie on the face as that was cut. On PET-MAD the molecule broke as it landed in 22 of 112 tries, so it probably also has a faster way to split than this one.", "rev-vdW-DF2": 1.5, "r²SCAN+rVV10": 1.72, "optB88-vdW": 1.54, "RPBE": 1.63}]}]}